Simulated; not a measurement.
{"series": "Added H atoms in amorphous In–Si–Zn oxide (In:Si:Zn = 3:1:2)", "what_changes": "the site", "about": "These values are gathered from the members' own records, and the series may have further members that aren't given here. A pair of members is compared in the methods that have both. The methods disagree on it if two put it in opposite orders, each by more than any stated margin, and it's otherwise too close to tell if one is within that margin. Signs are counted likewise. A percentage is null where the mean size is within the margin. Agreement between methods doesn't show that they're right.", "quantities": [{"quantity": "the level (+1/−1) from the conduction edge, in eV", "methods_and_checks": ["Plane-wave PAW DFT, in periodic amorphous cells of 52 to 72 metal atoms that a learned potential quenched and r²SCAN relaxed. r²SCAN found the structures, and the hybrids are single points there. DD-PBE0 has 1/ε∞ of exact exchange, and HISS is a double range-separated hybrid. \"HSE06, relaxed\" is no single point, but has each structure converged again in HSE06. At each charge DFT relaxed starting structures about the site, and for a full shell that stayed there a learned potential proposed more. The lowest form at the site was taken, which needn't be the lowest in the cell. Where hops were searched, it then settled, step by step, into any lower minimum that it reaches with its electrons kept, either over less than 0.2 eV or, if that minimum is no hop away, by a way no higher than its lowest hop. Values are for the settled form unless they say otherwise. H was searched throughout one sphere, of radius 3.5 Å about an O, so its forms lie at different places. At +1 it's a hydroxyl. At −1 it was searched as H⁻ on metal, and separately as a hydroxyl beside two electrons that metals trap within 4.2 Å of the H, and a level takes the lower of those in each method unless it says otherwise. That second search mostly began by drawing two metals together as the O between them made way, or by making room for a lone pair on any Sn, Sb or Ge. It had no learned potential, hops or settling, so how fast its form arises is unknown, and charge 0 wasn't started from it. A formation energy has the Fermi level at the conduction edge, counts O from ½O₂ and H from ½H₂ at rest, and has Kumagai and Oba's correction for a charge's images. A level (q/q′) is the Fermi level at which those charges tie. Levels are counted from the same method's conduction edge in the perfect cell, with its atoms at rest, so a negative one is in the gap and a positive one in the band. A site that has no such form, as one that traps nothing, has no value. A random sample of defects was repeated, across some tens of amorphous oxides of In or Sn with various other cations. From each method's conduction edge, 136 levels lay on average 0.53 eV higher in r²SCAN than in the RPA with G₀W₀'s edge, and 0.38 higher in HSE06 (20 and 14% of G₀W₀'s gap). DD-PBE0's and HISS's differed from the RPA's by 2 and 4% of it (root mean squares), though their gaps are 19 and 23% wider. None of those was a one-electron level, or that of a hydroxyl's own search. Shallow forms may ionise in a larger cell. Nothing that this method gives for defects in this film has been checked against measurements. Against six measured amorphous oxides with Sn or Mg, HSE06's gaps were on average 31% too narrow, and HISS's and DD-PBE0's 12 and 15% off (root mean squares). What follows is of the same method in oxides of In, Ga and Zn alone. We found no measured thermodynamic level or formation energy of this defect in an amorphous film, so those and their trends with composition are unchecked. r²SCAN and HSE06 make H a shallow donor in crystalline ZnO, In₂O₃ and β-Ga₂O₃, as H or muonium is observed to be, while DD-PBE0 and HISS put its (+1/−1) level 0.3 eV under β-Ga₂O₃'s conduction edge. In dense amorphous InGaZnO₄ each method makes the lowest H⁺ stabler than the lowest H⁻ up to the conduction edge, in all eight cells, and in HSE06 no neutral atom was stable at any of 58 sites, as measured carriers and muons imply. A hydroxyl beside two trapped electrons, which was searched after that check, is stabler than the cell's lowest H⁺ at the edge in one of them in DD-PBE0 and HISS, and in none in r²SCAN or HSE06. With no bar set, H⁻'s filled level there (at the 50 or so sites where it stood out from the valence band) was on average 27% shallower in HSE06 than a measured state that grows with H but may be OH's, and 3 to 6% deeper in HISS and DD-PBE0. Five of hydrogen's harmonic wavenumbers in crystalline ZnO and In₂O₃ were 5.3% from measured ones in r²SCAN (root mean square, with the stretches' anharmonicity taken out), which just misses our bar of 5%. HSE06's gap of amorphous InGaZnO₄ is 21% under measured ones, and DD-PBE0's and HISS's are 8 to 9% over."], "members": [{"member": "cell 1, site 136", "r²SCAN": 1.31, "HSE06": 1.06, "DD-PBE0": 0.63, "HISS": 0.7, "HSE06, relaxed": 1.03}, {"member": "cell 1, site 87", "note": "Its trapped form is shallow in r²SCAN.", "r²SCAN": 0.75, "HSE06": 0.46, "DD-PBE0": 0.04, "HISS": 0.09, "HSE06, relaxed": 0.44}, {"member": "cell 1, site 92", "note": "Its trapped form is shallow in r²SCAN.", "r²SCAN": 1.04, "HSE06": 0.91, "DD-PBE0": 0.51, "HISS": 0.61, "HSE06, relaxed": 0.82}, {"member": "cell 2, site 100", "r²SCAN": 0.44, "HSE06": 0.33, "DD-PBE0": -0.07, "HISS": 0.11, "HSE06, relaxed": 0.31}, {"member": "cell 2, site 104", "r²SCAN": 0.9, "HSE06": 0.69, "DD-PBE0": 0.26, "HISS": 0.38, "HSE06, relaxed": 0.64}, {"member": "cell 2, site 122", "r²SCAN": 0.72, "HSE06": 0.48, "DD-PBE0": 0.04, "HISS": 0.09, "HSE06, relaxed": 0.45}, {"member": "cell 3, site 112", "r²SCAN": 0.76, "HSE06": 0.51, "DD-PBE0": 0.08, "HISS": 0.13, "HSE06, relaxed": 0.47}, {"member": "cell 3, site 62", "r²SCAN": 0.31, "HSE06": 0.1, "DD-PBE0": -0.34, "HISS": -0.4, "HSE06, relaxed": 0.04}, {"member": "cell 3, site 84", "r²SCAN": 0.56, "HSE06": 0.36, "DD-PBE0": -0.05, "HISS": 0.04, "HSE06, relaxed": 0.31}, {"member": "cell 4, site 113", "r²SCAN": 1.16, "HSE06": 0.92, "DD-PBE0": 0.5, "HISS": 0.61, "HSE06, relaxed": 0.88}, {"member": "cell 4, site 118", "r²SCAN": 0.72, "HSE06": 0.59, "DD-PBE0": 0.16, "HISS": 0.19, "HSE06, relaxed": 0.55}, {"member": "cell 4, site 87", "r²SCAN": 0.7, "HSE06": 0.5, "DD-PBE0": 0.08, "HISS": 0.17, "HSE06, relaxed": 0.46}, {"member": "cell 5, site 71", "note": "Its trapped form is shallow in r²SCAN.", "r²SCAN": 0.79, "HSE06": 0.57, "DD-PBE0": 0.15, "HISS": 0.2, "HSE06, relaxed": 0.51}, {"member": "cell 5, site 90", "note": "Its trapped form is shallow in r²SCAN.", "r²SCAN": 0.63, "HSE06": 0.54, "DD-PBE0": 0.17, "HISS": 0.41, "HSE06, relaxed": 0.49}, {"member": "cell 5, site 95", "note": "Its trapped form is shallow in r²SCAN.", "r²SCAN": 0.57, "HSE06": 0.41, "DD-PBE0": 0.03, "HISS": 0.23, "HSE06, relaxed": 0.35}, {"member": "cell 6, site 122", "r²SCAN": 0.44, "HSE06": 0.24, "DD-PBE0": -0.2, "HISS": -0.14, "HSE06, relaxed": 0.19}, {"member": "cell 6, site 124", "r²SCAN": 0.58, "HSE06": 0.34, "DD-PBE0": -0.09, "HISS": -0.01, "HSE06, relaxed": 0.28}, {"member": "cell 6, site 79", "note": "Its trapped form is shallow in r²SCAN.", "r²SCAN": 0.59, "HSE06": 0.4, "DD-PBE0": -0.02, "HISS": 0.11, "HSE06, relaxed": 0.35}], "agreement": {"margin": 0.05, "all methods": {"on_each_member's_sign": {"agree": 9, "disagree": 4, "too_close_to_tell": 5}, "on_each_pair's_order": {"agree": 104, "disagree": 12, "too_close_to_tell": 37}}, "HSE06 against r²SCAN": {"on_each_member's_sign": {"agree": 18, "disagree": 0}, "on_each_pair's_order": {"agree": 121, "disagree": 2, "too_close_to_tell": 30}, "mean_difference": -0.198, "mean_absolute_difference_as_percent_of_the_mean_size": 27.4, "mean_absolute_difference_in_changes_between_members_as_percent_of_their_mean_size": 21.7}, "DD-PBE0 against r²SCAN": {"on_each_member's_sign": {"agree": 9, "disagree": 4, "too_close_to_tell": 5}, "on_each_pair's_order": {"agree": 117, "disagree": 4, "too_close_to_tell": 32}, "mean_difference": -0.616, "mean_absolute_difference_as_percent_of_the_mean_size": 85.5, "mean_absolute_difference_in_changes_between_members_as_percent_of_their_mean_size": 27.2}, "HISS against r²SCAN": {"on_each_member's_sign": {"agree": 14, "disagree": 2, "too_close_to_tell": 2}, "on_each_pair's_order": {"agree": 105, "disagree": 12, "too_close_to_tell": 36}, "mean_difference": -0.525, "mean_absolute_difference_as_percent_of_the_mean_size": 72.9, "mean_absolute_difference_in_changes_between_members_as_percent_of_their_mean_size": 49.1}, "HSE06, relaxed against r²SCAN": {"on_each_member's_sign": {"agree": 17, "disagree": 0, "too_close_to_tell": 1}, "on_each_pair's_order": {"agree": 121, "disagree": 0, "too_close_to_tell": 32}, "mean_difference": -0.244, "mean_absolute_difference_as_percent_of_the_mean_size": 33.9, "mean_absolute_difference_in_changes_between_members_as_percent_of_their_mean_size": 20.0}}}, {"quantity": "the level (+1/−1) from the conduction edge once each charge has made the most downhill of its lowest few hops, if any, in eV", "methods_and_checks": ["Plane-wave PAW DFT, in periodic amorphous cells of 52 to 72 metal atoms that a learned potential quenched and r²SCAN relaxed. r²SCAN found the structures, and the hybrids are single points there. DD-PBE0 has 1/ε∞ of exact exchange, and HISS is a double range-separated hybrid. \"HSE06, relaxed\" is no single point, but has each structure converged again in HSE06. At each charge DFT relaxed starting structures about the site, and for a full shell that stayed there a learned potential proposed more. The lowest form at the site was taken, which needn't be the lowest in the cell. Where hops were searched, it then settled, step by step, into any lower minimum that it reaches with its electrons kept, either over less than 0.2 eV or, if that minimum is no hop away, by a way no higher than its lowest hop. Values are for the settled form unless they say otherwise. H was searched throughout one sphere, of radius 3.5 Å about an O, so its forms lie at different places. At +1 it's a hydroxyl. At −1 it was searched as H⁻ on metal, and separately as a hydroxyl beside two electrons that metals trap within 4.2 Å of the H, and a level takes the lower of those in each method unless it says otherwise. That second search mostly began by drawing two metals together as the O between them made way, or by making room for a lone pair on any Sn, Sb or Ge. It had no learned potential, hops or settling, so how fast its form arises is unknown, and charge 0 wasn't started from it. A formation energy has the Fermi level at the conduction edge, counts O from ½O₂ and H from ½H₂ at rest, and has Kumagai and Oba's correction for a charge's images. A level (q/q′) is the Fermi level at which those charges tie. Levels are counted from the same method's conduction edge in the perfect cell, with its atoms at rest, so a negative one is in the gap and a positive one in the band. A site that has no such form, as one that traps nothing, has no value. A random sample of defects was repeated, across some tens of amorphous oxides of In or Sn with various other cations. From each method's conduction edge, 136 levels lay on average 0.53 eV higher in r²SCAN than in the RPA with G₀W₀'s edge, and 0.38 higher in HSE06 (20 and 14% of G₀W₀'s gap). DD-PBE0's and HISS's differed from the RPA's by 2 and 4% of it (root mean squares), though their gaps are 19 and 23% wider. None of those was a one-electron level, or that of a hydroxyl's own search. Shallow forms may ionise in a larger cell. Nothing that this method gives for defects in this film has been checked against measurements. Against six measured amorphous oxides with Sn or Mg, HSE06's gaps were on average 31% too narrow, and HISS's and DD-PBE0's 12 and 15% off (root mean squares). What follows is of the same method in oxides of In, Ga and Zn alone. We found no measured thermodynamic level or formation energy of this defect in an amorphous film, so those and their trends with composition are unchecked. r²SCAN and HSE06 make H a shallow donor in crystalline ZnO, In₂O₃ and β-Ga₂O₃, as H or muonium is observed to be, while DD-PBE0 and HISS put its (+1/−1) level 0.3 eV under β-Ga₂O₃'s conduction edge. In dense amorphous InGaZnO₄ each method makes the lowest H⁺ stabler than the lowest H⁻ up to the conduction edge, in all eight cells, and in HSE06 no neutral atom was stable at any of 58 sites, as measured carriers and muons imply. A hydroxyl beside two trapped electrons, which was searched after that check, is stabler than the cell's lowest H⁺ at the edge in one of them in DD-PBE0 and HISS, and in none in r²SCAN or HSE06. With no bar set, H⁻'s filled level there (at the 50 or so sites where it stood out from the valence band) was on average 27% shallower in HSE06 than a measured state that grows with H but may be OH's, and 3 to 6% deeper in HISS and DD-PBE0. Five of hydrogen's harmonic wavenumbers in crystalline ZnO and In₂O₃ were 5.3% from measured ones in r²SCAN (root mean square, with the stretches' anharmonicity taken out), which just misses our bar of 5%. HSE06's gap of amorphous InGaZnO₄ is 21% under measured ones, and DD-PBE0's and HISS's are 8 to 9% over."], "members": [{"member": "cell 1, site 136", "r²SCAN": 1.31, "HSE06": 1.06, "DD-PBE0": 0.63, "HISS": 0.7, "HSE06, relaxed": 1.03}, {"member": "cell 1, site 87", "note": "Its trapped form is shallow in r²SCAN.", "r²SCAN": 0.83, "HSE06": 0.56, "DD-PBE0": 0.13, "HISS": 0.16, "HSE06, relaxed": 0.53}, {"member": "cell 1, site 92", "note": "Its trapped form is shallow in r²SCAN.", "r²SCAN": 0.95, "HSE06": 0.8, "DD-PBE0": 0.39, "HISS": 0.53}, {"member": "cell 2, site 100", "r²SCAN": 0.44, "HSE06": 0.33, "DD-PBE0": -0.07, "HISS": 0.11, "HSE06, relaxed": 0.31}, {"member": "cell 2, site 104", "r²SCAN": 0.9, "HSE06": 0.69, "DD-PBE0": 0.26, "HISS": 0.38, "HSE06, relaxed": 0.64}, {"member": "cell 2, site 122", "r²SCAN": 0.72, "HSE06": 0.48, "DD-PBE0": 0.04, "HISS": 0.09, "HSE06, relaxed": 0.45}, {"member": "cell 3, site 112", "r²SCAN": 0.76, "HSE06": 0.51, "DD-PBE0": 0.08, "HISS": 0.13, "HSE06, relaxed": 0.47}, {"member": "cell 3, site 62", "r²SCAN": 0.37, "HSE06": 0.17, "DD-PBE0": -0.28, "HISS": -0.33, "HSE06, relaxed": 0.09}, {"member": "cell 3, site 84", "r²SCAN": 0.56, "HSE06": 0.36, "DD-PBE0": -0.05, "HISS": 0.04, "HSE06, relaxed": 0.31}, {"member": "cell 4, site 113", "r²SCAN": 1.15, "HSE06": 0.92, "DD-PBE0": 0.5, "HISS": 0.61, "HSE06, relaxed": 0.88}, {"member": "cell 4, site 118", "r²SCAN": 0.72, "HSE06": 0.59, "DD-PBE0": 0.16, "HISS": 0.19, "HSE06, relaxed": 0.55}, {"member": "cell 4, site 87", "r²SCAN": 0.7, "HSE06": 0.5, "DD-PBE0": 0.08, "HISS": 0.17, "HSE06, relaxed": 0.46}, {"member": "cell 5, site 71", "note": "Its trapped form is shallow in r²SCAN.", "r²SCAN": 0.79, "HSE06": 0.57, "DD-PBE0": 0.15, "HISS": 0.2, "HSE06, relaxed": 0.51}, {"member": "cell 5, site 90", "note": "Its trapped form is shallow in r²SCAN.", "r²SCAN": 0.63, "HSE06": 0.54, "DD-PBE0": 0.17, "HISS": 0.41, "HSE06, relaxed": 0.49}, {"member": "cell 5, site 95", "note": "Its trapped form is shallow in r²SCAN.", "r²SCAN": 0.57, "HSE06": 0.41, "DD-PBE0": 0.03, "HISS": 0.23, "HSE06, relaxed": 0.35}, {"member": "cell 6, site 122", "r²SCAN": 0.52, "HSE06": 0.29, "DD-PBE0": -0.14, "HISS": -0.07, "HSE06, relaxed": 0.24}, {"member": "cell 6, site 124", "r²SCAN": 0.58, "HSE06": 0.34, "DD-PBE0": -0.09, "HISS": -0.01, "HSE06, relaxed": 0.28}, {"member": "cell 6, site 79", "note": "Its trapped form is shallow in r²SCAN.", "r²SCAN": 0.59, "HSE06": 0.4, "DD-PBE0": -0.02, "HISS": 0.11, "HSE06, relaxed": 0.35}], "agreement": {"margin": 0.05, "all methods": {"on_each_member's_sign": {"agree": 10, "disagree": 4, "too_close_to_tell": 4}, "on_each_pair's_order": {"agree": 103, "disagree": 13, "too_close_to_tell": 37}}, "HSE06 against r²SCAN": {"on_each_member's_sign": {"agree": 18, "disagree": 0}, "on_each_pair's_order": {"agree": 121, "disagree": 1, "too_close_to_tell": 31}, "mean_difference": -0.198, "mean_absolute_difference_as_percent_of_the_mean_size": 27.3, "mean_absolute_difference_in_changes_between_members_as_percent_of_their_mean_size": 21.8}, "DD-PBE0 against r²SCAN": {"on_each_member's_sign": {"agree": 10, "disagree": 4, "too_close_to_tell": 4}, "on_each_pair's_order": {"agree": 116, "disagree": 4, "too_close_to_tell": 33}, "mean_difference": -0.618, "mean_absolute_difference_as_percent_of_the_mean_size": 85.0, "mean_absolute_difference_in_changes_between_members_as_percent_of_their_mean_size": 27.9}, "HISS against r²SCAN": {"on_each_member's_sign": {"agree": 14, "disagree": 2, "too_close_to_tell": 2}, "on_each_pair's_order": {"agree": 105, "disagree": 13, "too_close_to_tell": 35}, "mean_difference": -0.524, "mean_absolute_difference_as_percent_of_the_mean_size": 72.1, "mean_absolute_difference_in_changes_between_members_as_percent_of_their_mean_size": 52.7}, "HSE06, relaxed against r²SCAN": {"on_each_member's_sign": {"agree": 17, "disagree": 0}, "on_each_pair's_order": {"agree": 104, "disagree": 1, "too_close_to_tell": 31}, "mean_difference": -0.247, "mean_absolute_difference_as_percent_of_the_mean_size": 34.6, "mean_absolute_difference_in_changes_between_members_as_percent_of_their_mean_size": 21.5}}}, {"quantity": "the formation energy at charge +1, in eV", "methods_and_checks": ["Plane-wave PAW DFT, in periodic amorphous cells of 52 to 72 metal atoms that a learned potential quenched and r²SCAN relaxed. r²SCAN found the structures, and the hybrids are single points there. DD-PBE0 has 1/ε∞ of exact exchange, and HISS is a double range-separated hybrid. \"HSE06, relaxed\" is no single point, but has each structure converged again in HSE06. At each charge DFT relaxed starting structures about the site, and for a full shell that stayed there a learned potential proposed more. The lowest form at the site was taken, which needn't be the lowest in the cell. Where hops were searched, it then settled, step by step, into any lower minimum that it reaches with its electrons kept, either over less than 0.2 eV or, if that minimum is no hop away, by a way no higher than its lowest hop. Values are for the settled form unless they say otherwise. H was searched throughout one sphere, of radius 3.5 Å about an O, so its forms lie at different places. At +1 it's a hydroxyl. At −1 it was searched as H⁻ on metal, and separately as a hydroxyl beside two electrons that metals trap within 4.2 Å of the H, and a level takes the lower of those in each method unless it says otherwise. That second search mostly began by drawing two metals together as the O between them made way, or by making room for a lone pair on any Sn, Sb or Ge. It had no learned potential, hops or settling, so how fast its form arises is unknown, and charge 0 wasn't started from it. A formation energy has the Fermi level at the conduction edge, counts O from ½O₂ and H from ½H₂ at rest, and has Kumagai and Oba's correction for a charge's images. A level (q/q′) is the Fermi level at which those charges tie. Levels are counted from the same method's conduction edge in the perfect cell, with its atoms at rest, so a negative one is in the gap and a positive one in the band. A site that has no such form, as one that traps nothing, has no value. A random sample of defects was repeated, across some tens of amorphous oxides of In or Sn with various other cations. From each method's conduction edge, 136 levels lay on average 0.53 eV higher in r²SCAN than in the RPA with G₀W₀'s edge, and 0.38 higher in HSE06 (20 and 14% of G₀W₀'s gap). DD-PBE0's and HISS's differed from the RPA's by 2 and 4% of it (root mean squares), though their gaps are 19 and 23% wider. None of those was a one-electron level, or that of a hydroxyl's own search. Shallow forms may ionise in a larger cell. Nothing that this method gives for defects in this film has been checked against measurements. Against six measured amorphous oxides with Sn or Mg, HSE06's gaps were on average 31% too narrow, and HISS's and DD-PBE0's 12 and 15% off (root mean squares). What follows is of the same method in oxides of In, Ga and Zn alone. We found no measured thermodynamic level or formation energy of this defect in an amorphous film, so those and their trends with composition are unchecked. r²SCAN and HSE06 make H a shallow donor in crystalline ZnO, In₂O₃ and β-Ga₂O₃, as H or muonium is observed to be, while DD-PBE0 and HISS put its (+1/−1) level 0.3 eV under β-Ga₂O₃'s conduction edge. In dense amorphous InGaZnO₄ each method makes the lowest H⁺ stabler than the lowest H⁻ up to the conduction edge, in all eight cells, and in HSE06 no neutral atom was stable at any of 58 sites, as measured carriers and muons imply. A hydroxyl beside two trapped electrons, which was searched after that check, is stabler than the cell's lowest H⁺ at the edge in one of them in DD-PBE0 and HISS, and in none in r²SCAN or HSE06. With no bar set, H⁻'s filled level there (at the 50 or so sites where it stood out from the valence band) was on average 27% shallower in HSE06 than a measured state that grows with H but may be OH's, and 3 to 6% deeper in HISS and DD-PBE0. Five of hydrogen's harmonic wavenumbers in crystalline ZnO and In₂O₃ were 5.3% from measured ones in r²SCAN (root mean square, with the stretches' anharmonicity taken out), which just misses our bar of 5%. HSE06's gap of amorphous InGaZnO₄ is 21% under measured ones, and DD-PBE0's and HISS's are 8 to 9% over."], "members": [{"member": "cell 1, site 136", "note": "Its own metals are In3.", "r²SCAN": -1.28, "HSE06": -1.08, "DD-PBE0": -0.67, "HISS": -0.75, "HSE06, relaxed": -1.05}, {"member": "cell 1, site 87", "note": "Its own metals are In3.", "r²SCAN": -0.49, "HSE06": -0.29, "DD-PBE0": 0.13, "HISS": 0.08, "HSE06, relaxed": -0.27}, {"member": "cell 1, site 92", "note": "Its own metals are In3.", "r²SCAN": -0.79, "HSE06": -0.66, "DD-PBE0": -0.25, "HISS": -0.37, "HSE06, relaxed": -0.64}, {"member": "cell 2, site 100", "note": "Its own metals are In2.", "r²SCAN": -0.51, "HSE06": -0.44, "DD-PBE0": -0.04, "HISS": -0.2, "HSE06, relaxed": -0.41}, {"member": "cell 2, site 104", "note": "Its own metals are InZn2.", "r²SCAN": -1.04, "HSE06": -0.79, "DD-PBE0": -0.35, "HISS": -0.38, "HSE06, relaxed": -0.74}, {"member": "cell 2, site 122", "note": "Its own metals are In2Zn.", "r²SCAN": -0.54, "HSE06": -0.36, "DD-PBE0": 0.06, "HISS": 0.0, "HSE06, relaxed": -0.32}, {"member": "cell 3, site 112", "note": "Its own metals are In2Zn.", "r²SCAN": -0.66, "HSE06": -0.51, "DD-PBE0": -0.1, "HISS": -0.18, "HSE06, relaxed": -0.46}, {"member": "cell 3, site 62", "note": "Its own metals are In3.", "r²SCAN": -0.36, "HSE06": -0.16, "DD-PBE0": 0.26, "HISS": 0.21, "HSE06, relaxed": -0.11}, {"member": "cell 3, site 84", "note": "Its own metals are In2Zn.", "r²SCAN": -1.04, "HSE06": -0.88, "DD-PBE0": -0.47, "HISS": -0.56, "HSE06, relaxed": -0.82}, {"member": "cell 4, site 113", "note": "Its own metals are In2Zn.", "r²SCAN": -0.87, "HSE06": -0.75, "DD-PBE0": -0.35, "HISS": -0.51, "HSE06, relaxed": -0.7}, {"member": "cell 4, site 118", "note": "Its own metals are In2Si.", "r²SCAN": -0.53, "HSE06": -0.38, "DD-PBE0": 0.04, "HISS": -0.03, "HSE06, relaxed": -0.35}, {"member": "cell 4, site 87", "note": "Its own metals are In2.", "r²SCAN": -1.1, "HSE06": -0.95, "DD-PBE0": -0.54, "HISS": -0.65, "HSE06, relaxed": -0.91}, {"member": "cell 5, site 71", "note": "Its own metals are In2Zn.", "r²SCAN": -1.32, "HSE06": -1.1, "DD-PBE0": -0.68, "HISS": -0.68, "HSE06, relaxed": -1.04}, {"member": "cell 5, site 90", "note": "Its own metals are InZn.", "r²SCAN": -1.14, "HSE06": -1.1, "DD-PBE0": -0.72, "HISS": -0.92, "HSE06, relaxed": -1.04}, {"member": "cell 5, site 95", "note": "Its own metals are InZn2.", "r²SCAN": -1.07, "HSE06": -0.98, "DD-PBE0": -0.59, "HISS": -0.76, "HSE06, relaxed": -0.9}, {"member": "cell 6, site 122", "note": "Its own metals are In2Zn.", "r²SCAN": -0.86, "HSE06": -0.72, "DD-PBE0": -0.31, "HISS": -0.42, "HSE06, relaxed": -0.68}, {"member": "cell 6, site 124", "note": "Its own metals are In3.", "r²SCAN": -0.52, "HSE06": -0.34, "DD-PBE0": 0.08, "HISS": -0.02, "HSE06, relaxed": -0.29}, {"member": "cell 6, site 79", "note": "Its own metals are In3.", "r²SCAN": -0.85, "HSE06": -0.73, "DD-PBE0": -0.33, "HISS": -0.48, "HSE06, relaxed": -0.68}], "agreement": {"margin": 0.05, "all methods": {"on_each_member's_sign": {"agree": 12, "disagree": 4, "too_close_to_tell": 2}, "on_each_pair's_order": {"agree": 121, "disagree": 5, "too_close_to_tell": 27}}, "HSE06 against r²SCAN": {"on_each_member's_sign": {"agree": 18, "disagree": 0}, "on_each_pair's_order": {"agree": 131, "disagree": 0, "too_close_to_tell": 22}, "mean_difference": 0.153, "mean_absolute_difference_as_percent_of_the_mean_size": 18.4, "mean_absolute_difference_in_changes_between_members_as_percent_of_their_mean_size": 17.7}, "DD-PBE0 against r²SCAN": {"on_each_member's_sign": {"agree": 12, "disagree": 4, "too_close_to_tell": 2}, "on_each_pair's_order": {"agree": 129, "disagree": 0, "too_close_to_tell": 24}, "mean_difference": 0.563, "mean_absolute_difference_as_percent_of_the_mean_size": 67.7, "mean_absolute_difference_in_changes_between_members_as_percent_of_their_mean_size": 21.7}, "HISS against r²SCAN": {"on_each_member's_sign": {"agree": 13, "disagree": 2, "too_close_to_tell": 3}, "on_each_pair's_order": {"agree": 122, "disagree": 5, "too_close_to_tell": 26}, "mean_difference": 0.464, "mean_absolute_difference_as_percent_of_the_mean_size": 55.8, "mean_absolute_difference_in_changes_between_members_as_percent_of_their_mean_size": 39.2}, "HSE06, relaxed against r²SCAN": {"on_each_member's_sign": {"agree": 18, "disagree": 0}, "on_each_pair's_order": {"agree": 128, "disagree": 0, "too_close_to_tell": 25}, "mean_difference": 0.198, "mean_absolute_difference_as_percent_of_the_mean_size": 23.8, "mean_absolute_difference_in_changes_between_members_as_percent_of_their_mean_size": 17.4}}}, {"quantity": "the formation energy at charge −1, in eV", "methods_and_checks": ["Plane-wave PAW DFT, in periodic amorphous cells of 52 to 72 metal atoms that a learned potential quenched and r²SCAN relaxed. r²SCAN found the structures, and the hybrids are single points there. DD-PBE0 has 1/ε∞ of exact exchange, and HISS is a double range-separated hybrid. \"HSE06, relaxed\" is no single point, but has each structure converged again in HSE06. At each charge DFT relaxed starting structures about the site, and for a full shell that stayed there a learned potential proposed more. The lowest form at the site was taken, which needn't be the lowest in the cell. Where hops were searched, it then settled, step by step, into any lower minimum that it reaches with its electrons kept, either over less than 0.2 eV or, if that minimum is no hop away, by a way no higher than its lowest hop. Values are for the settled form unless they say otherwise. H was searched throughout one sphere, of radius 3.5 Å about an O, so its forms lie at different places. At +1 it's a hydroxyl. At −1 it was searched as H⁻ on metal, and separately as a hydroxyl beside two electrons that metals trap within 4.2 Å of the H, and a level takes the lower of those in each method unless it says otherwise. That second search mostly began by drawing two metals together as the O between them made way, or by making room for a lone pair on any Sn, Sb or Ge. It had no learned potential, hops or settling, so how fast its form arises is unknown, and charge 0 wasn't started from it. A formation energy has the Fermi level at the conduction edge, counts O from ½O₂ and H from ½H₂ at rest, and has Kumagai and Oba's correction for a charge's images. A level (q/q′) is the Fermi level at which those charges tie. Levels are counted from the same method's conduction edge in the perfect cell, with its atoms at rest, so a negative one is in the gap and a positive one in the band. A site that has no such form, as one that traps nothing, has no value. A random sample of defects was repeated, across some tens of amorphous oxides of In or Sn with various other cations. From each method's conduction edge, 136 levels lay on average 0.53 eV higher in r²SCAN than in the RPA with G₀W₀'s edge, and 0.38 higher in HSE06 (20 and 14% of G₀W₀'s gap). DD-PBE0's and HISS's differed from the RPA's by 2 and 4% of it (root mean squares), though their gaps are 19 and 23% wider. None of those was a one-electron level, or that of a hydroxyl's own search. Shallow forms may ionise in a larger cell. Nothing that this method gives for defects in this film has been checked against measurements. Against six measured amorphous oxides with Sn or Mg, HSE06's gaps were on average 31% too narrow, and HISS's and DD-PBE0's 12 and 15% off (root mean squares). What follows is of the same method in oxides of In, Ga and Zn alone. We found no measured thermodynamic level or formation energy of this defect in an amorphous film, so those and their trends with composition are unchecked. r²SCAN and HSE06 make H a shallow donor in crystalline ZnO, In₂O₃ and β-Ga₂O₃, as H or muonium is observed to be, while DD-PBE0 and HISS put its (+1/−1) level 0.3 eV under β-Ga₂O₃'s conduction edge. In dense amorphous InGaZnO₄ each method makes the lowest H⁺ stabler than the lowest H⁻ up to the conduction edge, in all eight cells, and in HSE06 no neutral atom was stable at any of 58 sites, as measured carriers and muons imply. A hydroxyl beside two trapped electrons, which was searched after that check, is stabler than the cell's lowest H⁺ at the edge in one of them in DD-PBE0 and HISS, and in none in r²SCAN or HSE06. With no bar set, H⁻'s filled level there (at the 50 or so sites where it stood out from the valence band) was on average 27% shallower in HSE06 than a measured state that grows with H but may be OH's, and 3 to 6% deeper in HISS and DD-PBE0. Five of hydrogen's harmonic wavenumbers in crystalline ZnO and In₂O₃ were 5.3% from measured ones in r²SCAN (root mean square, with the stretches' anharmonicity taken out), which just misses our bar of 5%. HSE06's gap of amorphous InGaZnO₄ is 21% under measured ones, and DD-PBE0's and HISS's are 8 to 9% over."], "members": [{"member": "cell 1, site 136", "r²SCAN": 1.35, "HSE06": 1.03, "DD-PBE0": 0.6, "HISS": 0.66, "HSE06, relaxed": 1.0}, {"member": "cell 1, site 87", "note": "Its trapped form is shallow in r²SCAN.", "r²SCAN": 1.01, "HSE06": 0.64, "DD-PBE0": 0.21, "HISS": 0.25, "HSE06, relaxed": 0.6}, {"member": "cell 1, site 92", "note": "Its trapped form is shallow in r²SCAN.", "r²SCAN": 1.28, "HSE06": 1.16, "DD-PBE0": 0.76, "HISS": 0.84, "HSE06, relaxed": 1.0}, {"member": "cell 2, site 100", "r²SCAN": 0.38, "HSE06": 0.23, "DD-PBE0": -0.18, "HISS": 0.02, "HSE06, relaxed": 0.2}, {"member": "cell 2, site 104", "r²SCAN": 0.76, "HSE06": 0.58, "DD-PBE0": 0.17, "HISS": 0.38, "HSE06, relaxed": 0.55}, {"member": "cell 2, site 122", "r²SCAN": 0.91, "HSE06": 0.61, "DD-PBE0": 0.15, "HISS": 0.18, "HSE06, relaxed": 0.58}, {"member": "cell 3, site 112", "r²SCAN": 0.86, "HSE06": 0.51, "DD-PBE0": 0.06, "HISS": 0.08, "HSE06, relaxed": 0.47}, {"member": "cell 3, site 62", "r²SCAN": 0.27, "HSE06": 0.04, "DD-PBE0": -0.43, "HISS": -0.59, "HSE06, relaxed": -0.02}, {"member": "cell 3, site 84", "r²SCAN": 0.07, "HSE06": -0.16, "DD-PBE0": -0.57, "HISS": -0.48, "HSE06, relaxed": -0.2}, {"member": "cell 4, site 113", "r²SCAN": 1.45, "HSE06": 1.1, "DD-PBE0": 0.66, "HISS": 0.72, "HSE06, relaxed": 1.06}, {"member": "cell 4, site 118", "r²SCAN": 0.92, "HSE06": 0.8, "DD-PBE0": 0.35, "HISS": 0.35, "HSE06, relaxed": 0.75}, {"member": "cell 4, site 87", "r²SCAN": 0.3, "HSE06": 0.05, "DD-PBE0": -0.39, "HISS": -0.3, "HSE06, relaxed": 0.01}, {"member": "cell 5, site 71", "note": "Its trapped form is shallow in r²SCAN.", "r²SCAN": 0.26, "HSE06": 0.03, "DD-PBE0": -0.38, "HISS": -0.28, "HSE06, relaxed": -0.02}, {"member": "cell 5, site 90", "note": "Its trapped form is shallow in r²SCAN.", "r²SCAN": 0.12, "HSE06": -0.02, "DD-PBE0": -0.38, "HISS": -0.11, "HSE06, relaxed": -0.05}, {"member": "cell 5, site 95", "note": "Its trapped form is shallow in r²SCAN.", "r²SCAN": 0.06, "HSE06": -0.15, "DD-PBE0": -0.54, "HISS": -0.31, "HSE06, relaxed": -0.21}, {"member": "cell 6, site 122", "r²SCAN": 0.03, "HSE06": -0.25, "DD-PBE0": -0.72, "HISS": -0.71, "HSE06, relaxed": -0.3}, {"member": "cell 6, site 124", "r²SCAN": 0.63, "HSE06": 0.34, "DD-PBE0": -0.1, "HISS": -0.04, "HSE06, relaxed": 0.28}, {"member": "cell 6, site 79", "note": "Its trapped form is shallow in r²SCAN.", "r²SCAN": 0.34, "HSE06": 0.07, "DD-PBE0": -0.36, "HISS": -0.26, "HSE06, relaxed": 0.02}], "agreement": {"margin": 0.05, "all methods": {"on_each_member's_sign": {"agree": 8, "disagree": 9, "too_close_to_tell": 1}, "on_each_pair's_order": {"agree": 122, "disagree": 13, "too_close_to_tell": 18}}, "HSE06 against r²SCAN": {"on_each_member's_sign": {"agree": 11, "disagree": 2, "too_close_to_tell": 5}, "on_each_pair's_order": {"agree": 133, "disagree": 4, "too_close_to_tell": 16}, "mean_difference": -0.244, "mean_absolute_difference_as_percent_of_the_mean_size": 39.9, "mean_absolute_difference_in_changes_between_members_as_percent_of_their_mean_size": 17.1}, "DD-PBE0 against r²SCAN": {"on_each_member's_sign": {"agree": 8, "disagree": 9, "too_close_to_tell": 1}, "on_each_pair's_order": {"agree": 131, "disagree": 4, "too_close_to_tell": 18}, "mean_difference": -0.672, "mean_absolute_difference_as_percent_of_the_mean_size": 109.9, "mean_absolute_difference_in_changes_between_members_as_percent_of_their_mean_size": 20.9}, "HISS against r²SCAN": {"on_each_member's_sign": {"agree": 8, "disagree": 7, "too_close_to_tell": 3}, "on_each_pair's_order": {"agree": 124, "disagree": 13, "too_close_to_tell": 16}, "mean_difference": -0.589, "mean_absolute_difference_as_percent_of_the_mean_size": 96.4, "mean_absolute_difference_in_changes_between_members_as_percent_of_their_mean_size": 37.0}, "HSE06, relaxed against r²SCAN": {"on_each_member's_sign": {"agree": 10, "disagree": 2, "too_close_to_tell": 6}, "on_each_pair's_order": {"agree": 132, "disagree": 2, "too_close_to_tell": 19}, "mean_difference": -0.293, "mean_absolute_difference_as_percent_of_the_mean_size": 48.0, "mean_absolute_difference_in_changes_between_members_as_percent_of_their_mean_size": 15.7}}}, {"quantity": "the level (+1/−1) from the conduction edge with H⁻ alone at −1, in eV", "methods_and_checks": ["Plane-wave PAW DFT, in periodic amorphous cells of 52 to 72 metal atoms that a learned potential quenched and r²SCAN relaxed. r²SCAN found the structures, and the hybrids are single points there. DD-PBE0 has 1/ε∞ of exact exchange, and HISS is a double range-separated hybrid. \"HSE06, relaxed\" is no single point, but has each structure converged again in HSE06. At each charge DFT relaxed starting structures about the site, and for a full shell that stayed there a learned potential proposed more. The lowest form at the site was taken, which needn't be the lowest in the cell. Where hops were searched, it then settled, step by step, into any lower minimum that it reaches with its electrons kept, either over less than 0.2 eV or, if that minimum is no hop away, by a way no higher than its lowest hop. Values are for the settled form unless they say otherwise. H was searched throughout one sphere, of radius 3.5 Å about an O, so its forms lie at different places. At +1 it's a hydroxyl. At −1 it was searched as H⁻ on metal, and separately as a hydroxyl beside two electrons that metals trap within 4.2 Å of the H, and a level takes the lower of those in each method unless it says otherwise. That second search mostly began by drawing two metals together as the O between them made way, or by making room for a lone pair on any Sn, Sb or Ge. It had no learned potential, hops or settling, so how fast its form arises is unknown, and charge 0 wasn't started from it. A formation energy has the Fermi level at the conduction edge, counts O from ½O₂ and H from ½H₂ at rest, and has Kumagai and Oba's correction for a charge's images. A level (q/q′) is the Fermi level at which those charges tie. Levels are counted from the same method's conduction edge in the perfect cell, with its atoms at rest, so a negative one is in the gap and a positive one in the band. A site that has no such form, as one that traps nothing, has no value. A random sample of defects was repeated, across some tens of amorphous oxides of In or Sn with various other cations. From each method's conduction edge, 136 levels lay on average 0.53 eV higher in r²SCAN than in the RPA with G₀W₀'s edge, and 0.38 higher in HSE06 (20 and 14% of G₀W₀'s gap). DD-PBE0's and HISS's differed from the RPA's by 2 and 4% of it (root mean squares), though their gaps are 19 and 23% wider. None of those was a one-electron level, or that of a hydroxyl's own search. Shallow forms may ionise in a larger cell. Nothing that this method gives for defects in this film has been checked against measurements. Against six measured amorphous oxides with Sn or Mg, HSE06's gaps were on average 31% too narrow, and HISS's and DD-PBE0's 12 and 15% off (root mean squares). What follows is of the same method in oxides of In, Ga and Zn alone. We found no measured thermodynamic level or formation energy of this defect in an amorphous film, so those and their trends with composition are unchecked. r²SCAN and HSE06 make H a shallow donor in crystalline ZnO, In₂O₃ and β-Ga₂O₃, as H or muonium is observed to be, while DD-PBE0 and HISS put its (+1/−1) level 0.3 eV under β-Ga₂O₃'s conduction edge. In dense amorphous InGaZnO₄ each method makes the lowest H⁺ stabler than the lowest H⁻ up to the conduction edge, in all eight cells, and in HSE06 no neutral atom was stable at any of 58 sites, as measured carriers and muons imply. A hydroxyl beside two trapped electrons, which was searched after that check, is stabler than the cell's lowest H⁺ at the edge in one of them in DD-PBE0 and HISS, and in none in r²SCAN or HSE06. With no bar set, H⁻'s filled level there (at the 50 or so sites where it stood out from the valence band) was on average 27% shallower in HSE06 than a measured state that grows with H but may be OH's, and 3 to 6% deeper in HISS and DD-PBE0. Five of hydrogen's harmonic wavenumbers in crystalline ZnO and In₂O₃ were 5.3% from measured ones in r²SCAN (root mean square, with the stretches' anharmonicity taken out), which just misses our bar of 5%. HSE06's gap of amorphous InGaZnO₄ is 21% under measured ones, and DD-PBE0's and HISS's are 8 to 9% over."], "members": [{"member": "cell 1, site 136", "r²SCAN": 1.51, "HSE06": 1.3, "DD-PBE0": 0.87, "HISS": 0.92, "HSE06, relaxed": 1.27}, {"member": "cell 1, site 87", "r²SCAN": 1.0, "HSE06": 0.86, "DD-PBE0": 0.44, "HISS": 0.51, "HSE06, relaxed": 0.83}, {"member": "cell 1, site 92", "r²SCAN": 1.05, "HSE06": 0.93, "DD-PBE0": 0.51, "HISS": 0.61, "HSE06, relaxed": 0.9}, {"member": "cell 2, site 100", "r²SCAN": 0.64, "HSE06": 0.57, "DD-PBE0": 0.14, "HISS": 0.21, "HSE06, relaxed": 0.53}, {"member": "cell 2, site 104", "r²SCAN": 1.08, "HSE06": 0.9, "DD-PBE0": 0.46, "HISS": 0.53, "HSE06, relaxed": 0.86}, {"member": "cell 2, site 122", "r²SCAN": 1.0, "HSE06": 0.85, "DD-PBE0": 0.41, "HISS": 0.44, "HSE06, relaxed": 0.82}, {"member": "cell 3, site 112", "r²SCAN": 0.76, "HSE06": 0.61, "DD-PBE0": 0.17, "HISS": 0.19, "HSE06, relaxed": 0.56}, {"member": "cell 3, site 62", "r²SCAN": 0.31, "HSE06": 0.1, "DD-PBE0": -0.34, "HISS": -0.4, "HSE06, relaxed": 0.04}, {"member": "cell 3, site 84", "r²SCAN": 0.99, "HSE06": 0.85, "DD-PBE0": 0.43, "HISS": 0.5, "HSE06, relaxed": 0.81}, {"member": "cell 4, site 113", "r²SCAN": 1.26, "HSE06": 1.14, "DD-PBE0": 0.73, "HISS": 0.85, "HSE06, relaxed": 1.09}, {"member": "cell 4, site 118", "r²SCAN": 0.72, "HSE06": 0.59, "DD-PBE0": 0.16, "HISS": 0.19, "HSE06, relaxed": 0.55}, {"member": "cell 4, site 87", "r²SCAN": 0.92, "HSE06": 0.78, "DD-PBE0": 0.35, "HISS": 0.41, "HSE06, relaxed": 0.75}, {"member": "cell 5, site 71", "r²SCAN": 1.24, "HSE06": 1.1, "DD-PBE0": 0.67, "HISS": 0.7, "HSE06, relaxed": 1.05}, {"member": "cell 5, site 90", "r²SCAN": 1.06, "HSE06": 0.99, "DD-PBE0": 0.59, "HISS": 0.73, "HSE06, relaxed": 0.94}, {"member": "cell 5, site 95", "r²SCAN": 0.99, "HSE06": 0.82, "DD-PBE0": 0.4, "HISS": 0.49, "HSE06, relaxed": 0.77}, {"member": "cell 6, site 122", "r²SCAN": 0.8, "HSE06": 0.69, "DD-PBE0": 0.26, "HISS": 0.32, "HSE06, relaxed": 0.65}, {"member": "cell 6, site 124", "r²SCAN": 0.62, "HSE06": 0.43, "DD-PBE0": -0.02, "HISS": 0.01, "HSE06, relaxed": 0.39}, {"member": "cell 6, site 79", "r²SCAN": 1.23, "HSE06": 1.11, "DD-PBE0": 0.69, "HISS": 0.8, "HSE06, relaxed": 1.05}], "agreement": {"margin": 0.05, "all methods": {"on_each_member's_sign": {"agree": 16, "disagree": 1, "too_close_to_tell": 1}, "on_each_pair's_order": {"agree": 127, "disagree": 0, "too_close_to_tell": 26}}, "HSE06 against r²SCAN": {"on_each_member's_sign": {"agree": 18, "disagree": 0}, "on_each_pair's_order": {"agree": 130, "disagree": 0, "too_close_to_tell": 23}, "mean_difference": -0.142, "mean_absolute_difference_as_percent_of_the_mean_size": 14.9, "mean_absolute_difference_in_changes_between_members_as_percent_of_their_mean_size": 14.2}, "DD-PBE0 against r²SCAN": {"on_each_member's_sign": {"agree": 16, "disagree": 1, "too_close_to_tell": 1}, "on_each_pair's_order": {"agree": 130, "disagree": 0, "too_close_to_tell": 23}, "mean_difference": -0.57, "mean_absolute_difference_as_percent_of_the_mean_size": 59.7, "mean_absolute_difference_in_changes_between_members_as_percent_of_their_mean_size": 17.3}, "HISS against r²SCAN": {"on_each_member's_sign": {"agree": 16, "disagree": 1, "too_close_to_tell": 1}, "on_each_pair's_order": {"agree": 129, "disagree": 0, "too_close_to_tell": 24}, "mean_difference": -0.509, "mean_absolute_difference_as_percent_of_the_mean_size": 53.4, "mean_absolute_difference_in_changes_between_members_as_percent_of_their_mean_size": 30.8}, "HSE06, relaxed against r²SCAN": {"on_each_member's_sign": {"agree": 17, "disagree": 0, "too_close_to_tell": 1}, "on_each_pair's_order": {"agree": 130, "disagree": 0, "too_close_to_tell": 23}, "mean_difference": -0.184, "mean_absolute_difference_as_percent_of_the_mean_size": 19.3, "mean_absolute_difference_in_changes_between_members_as_percent_of_their_mean_size": 14.6}}}, {"quantity": "the formation energy at charge −1 with H⁻ alone, in eV", "methods_and_checks": ["Plane-wave PAW DFT, in periodic amorphous cells of 52 to 72 metal atoms that a learned potential quenched and r²SCAN relaxed. r²SCAN found the structures, and the hybrids are single points there. DD-PBE0 has 1/ε∞ of exact exchange, and HISS is a double range-separated hybrid. \"HSE06, relaxed\" is no single point, but has each structure converged again in HSE06. At each charge DFT relaxed starting structures about the site, and for a full shell that stayed there a learned potential proposed more. The lowest form at the site was taken, which needn't be the lowest in the cell. Where hops were searched, it then settled, step by step, into any lower minimum that it reaches with its electrons kept, either over less than 0.2 eV or, if that minimum is no hop away, by a way no higher than its lowest hop. Values are for the settled form unless they say otherwise. H was searched throughout one sphere, of radius 3.5 Å about an O, so its forms lie at different places. At +1 it's a hydroxyl. At −1 it was searched as H⁻ on metal, and separately as a hydroxyl beside two electrons that metals trap within 4.2 Å of the H, and a level takes the lower of those in each method unless it says otherwise. That second search mostly began by drawing two metals together as the O between them made way, or by making room for a lone pair on any Sn, Sb or Ge. It had no learned potential, hops or settling, so how fast its form arises is unknown, and charge 0 wasn't started from it. A formation energy has the Fermi level at the conduction edge, counts O from ½O₂ and H from ½H₂ at rest, and has Kumagai and Oba's correction for a charge's images. A level (q/q′) is the Fermi level at which those charges tie. Levels are counted from the same method's conduction edge in the perfect cell, with its atoms at rest, so a negative one is in the gap and a positive one in the band. A site that has no such form, as one that traps nothing, has no value. A random sample of defects was repeated, across some tens of amorphous oxides of In or Sn with various other cations. From each method's conduction edge, 136 levels lay on average 0.53 eV higher in r²SCAN than in the RPA with G₀W₀'s edge, and 0.38 higher in HSE06 (20 and 14% of G₀W₀'s gap). DD-PBE0's and HISS's differed from the RPA's by 2 and 4% of it (root mean squares), though their gaps are 19 and 23% wider. None of those was a one-electron level, or that of a hydroxyl's own search. Shallow forms may ionise in a larger cell. Nothing that this method gives for defects in this film has been checked against measurements. Against six measured amorphous oxides with Sn or Mg, HSE06's gaps were on average 31% too narrow, and HISS's and DD-PBE0's 12 and 15% off (root mean squares). What follows is of the same method in oxides of In, Ga and Zn alone. We found no measured thermodynamic level or formation energy of this defect in an amorphous film, so those and their trends with composition are unchecked. r²SCAN and HSE06 make H a shallow donor in crystalline ZnO, In₂O₃ and β-Ga₂O₃, as H or muonium is observed to be, while DD-PBE0 and HISS put its (+1/−1) level 0.3 eV under β-Ga₂O₃'s conduction edge. In dense amorphous InGaZnO₄ each method makes the lowest H⁺ stabler than the lowest H⁻ up to the conduction edge, in all eight cells, and in HSE06 no neutral atom was stable at any of 58 sites, as measured carriers and muons imply. A hydroxyl beside two trapped electrons, which was searched after that check, is stabler than the cell's lowest H⁺ at the edge in one of them in DD-PBE0 and HISS, and in none in r²SCAN or HSE06. With no bar set, H⁻'s filled level there (at the 50 or so sites where it stood out from the valence band) was on average 27% shallower in HSE06 than a measured state that grows with H but may be OH's, and 3 to 6% deeper in HISS and DD-PBE0. Five of hydrogen's harmonic wavenumbers in crystalline ZnO and In₂O₃ were 5.3% from measured ones in r²SCAN (root mean square, with the stretches' anharmonicity taken out), which just misses our bar of 5%. HSE06's gap of amorphous InGaZnO₄ is 21% under measured ones, and DD-PBE0's and HISS's are 8 to 9% over."], "members": [{"member": "cell 1, site 136", "note": "Its own metals are In3.", "r²SCAN": 1.74, "HSE06": 1.52, "DD-PBE0": 1.07, "HISS": 1.1, "HSE06, relaxed": 1.49}, {"member": "cell 1, site 87", "note": "Its own metals are InZn.", "r²SCAN": 1.5, "HSE06": 1.43, "DD-PBE0": 1.0, "HISS": 1.1, "HSE06, relaxed": 1.4}, {"member": "cell 1, site 92", "note": "Its own metals are In2.", "r²SCAN": 1.31, "HSE06": 1.2, "DD-PBE0": 0.76, "HISS": 0.84, "HSE06, relaxed": 1.16}, {"member": "cell 2, site 100", "note": "Its own metals are InZn.", "r²SCAN": 0.76, "HSE06": 0.69, "DD-PBE0": 0.24, "HISS": 0.22, "HSE06, relaxed": 0.66}, {"member": "cell 2, site 104", "note": "Its own metals are In2Zn.", "r²SCAN": 1.13, "HSE06": 1.0, "DD-PBE0": 0.57, "HISS": 0.67, "HSE06, relaxed": 0.97}, {"member": "cell 2, site 122", "note": "Its own metals are InZn.", "r²SCAN": 1.45, "HSE06": 1.33, "DD-PBE0": 0.88, "HISS": 0.88, "HSE06, relaxed": 1.31}, {"member": "cell 3, site 112", "note": "Its own metals are InZn.", "r²SCAN": 0.86, "HSE06": 0.71, "DD-PBE0": 0.24, "HISS": 0.2, "HSE06, relaxed": 0.66}, {"member": "cell 3, site 62", "note": "Its own metals are In2.", "r²SCAN": 0.27, "HSE06": 0.04, "DD-PBE0": -0.43, "HISS": -0.59, "HSE06, relaxed": -0.02}, {"member": "cell 3, site 84", "note": "Its own metals are Zn3.", "r²SCAN": 0.94, "HSE06": 0.83, "DD-PBE0": 0.4, "HISS": 0.44, "HSE06, relaxed": 0.79}, {"member": "cell 4, site 113", "note": "Its own metals are Zn2.", "r²SCAN": 1.65, "HSE06": 1.54, "DD-PBE0": 1.11, "HISS": 1.2, "HSE06, relaxed": 1.48}, {"member": "cell 4, site 118", "note": "Its own metals are InZn.", "r²SCAN": 0.92, "HSE06": 0.8, "DD-PBE0": 0.35, "HISS": 0.35, "HSE06, relaxed": 0.75}, {"member": "cell 4, site 87", "note": "Its own metals are InZn.", "r²SCAN": 0.73, "HSE06": 0.62, "DD-PBE0": 0.17, "HISS": 0.17, "HSE06, relaxed": 0.58}, {"member": "cell 5, site 71", "note": "Its own metals are Zn2.", "r²SCAN": 1.17, "HSE06": 1.1, "DD-PBE0": 0.66, "HISS": 0.73, "HSE06, relaxed": 1.05}, {"member": "cell 5, site 90", "note": "Its own metals are In2.", "r²SCAN": 0.98, "HSE06": 0.88, "DD-PBE0": 0.46, "HISS": 0.54, "HSE06, relaxed": 0.85}, {"member": "cell 5, site 95", "note": "Its own metals are InZn.", "r²SCAN": 0.91, "HSE06": 0.67, "DD-PBE0": 0.21, "HISS": 0.22, "HSE06, relaxed": 0.64}, {"member": "cell 6, site 122", "note": "Its own metals are In2Zn.", "r²SCAN": 0.75, "HSE06": 0.66, "DD-PBE0": 0.2, "HISS": 0.22, "HSE06, relaxed": 0.62}, {"member": "cell 6, site 124", "note": "Its own metals are In2.", "r²SCAN": 0.71, "HSE06": 0.52, "DD-PBE0": 0.05, "HISS": 0.0, "HSE06, relaxed": 0.49}, {"member": "cell 6, site 79", "note": "Its own metals are InZn.", "r²SCAN": 1.62, "HSE06": 1.49, "DD-PBE0": 1.05, "HISS": 1.12, "HSE06, relaxed": 1.42}], "agreement": {"margin": 0.05, "all methods": {"on_each_member's_sign": {"agree": 16, "disagree": 1, "too_close_to_tell": 1}, "on_each_pair's_order": {"agree": 128, "disagree": 1, "too_close_to_tell": 24}}, "HSE06 against r²SCAN": {"on_each_member's_sign": {"agree": 17, "disagree": 0, "too_close_to_tell": 1}, "on_each_pair's_order": {"agree": 132, "disagree": 0, "too_close_to_tell": 21}, "mean_difference": -0.132, "mean_absolute_difference_as_percent_of_the_mean_size": 12.2, "mean_absolute_difference_in_changes_between_members_as_percent_of_their_mean_size": 12.9}, "DD-PBE0 against r²SCAN": {"on_each_member's_sign": {"agree": 16, "disagree": 1, "too_close_to_tell": 1}, "on_each_pair's_order": {"agree": 131, "disagree": 0, "too_close_to_tell": 22}, "mean_difference": -0.578, "mean_absolute_difference_as_percent_of_the_mean_size": 53.7, "mean_absolute_difference_in_changes_between_members_as_percent_of_their_mean_size": 15.4}, "HISS against r²SCAN": {"on_each_member's_sign": {"agree": 16, "disagree": 1, "too_close_to_tell": 1}, "on_each_pair's_order": {"agree": 128, "disagree": 1, "too_close_to_tell": 24}, "mean_difference": -0.555, "mean_absolute_difference_as_percent_of_the_mean_size": 51.5, "mean_absolute_difference_in_changes_between_members_as_percent_of_their_mean_size": 28.9}, "HSE06, relaxed against r²SCAN": {"on_each_member's_sign": {"agree": 17, "disagree": 0, "too_close_to_tell": 1}, "on_each_pair's_order": {"agree": 133, "disagree": 0, "too_close_to_tell": 20}, "mean_difference": -0.172, "mean_absolute_difference_as_percent_of_the_mean_size": 16.0, "mean_absolute_difference_in_changes_between_members_as_percent_of_their_mean_size": 13.8}}}, {"quantity": "the energy at charge −1 of the hydroxyl beside trapped electrons, over H⁻'s, in eV", "methods_and_checks": ["Plane-wave PAW DFT, in periodic amorphous cells of 52 to 72 metal atoms that a learned potential quenched and r²SCAN relaxed. r²SCAN found the structures, and the hybrids are single points there. DD-PBE0 has 1/ε∞ of exact exchange, and HISS is a double range-separated hybrid. \"HSE06, relaxed\" is no single point, but has each structure converged again in HSE06. At each charge DFT relaxed starting structures about the site, and for a full shell that stayed there a learned potential proposed more. The lowest form at the site was taken, which needn't be the lowest in the cell. Where hops were searched, it then settled, step by step, into any lower minimum that it reaches with its electrons kept, either over less than 0.2 eV or, if that minimum is no hop away, by a way no higher than its lowest hop. Values are for the settled form unless they say otherwise. H was searched throughout one sphere, of radius 3.5 Å about an O, so its forms lie at different places. At +1 it's a hydroxyl. At −1 it was searched as H⁻ on metal, and separately as a hydroxyl beside two electrons that metals trap within 4.2 Å of the H, and a level takes the lower of those in each method unless it says otherwise. That second search mostly began by drawing two metals together as the O between them made way, or by making room for a lone pair on any Sn, Sb or Ge. It had no learned potential, hops or settling, so how fast its form arises is unknown, and charge 0 wasn't started from it. A formation energy has the Fermi level at the conduction edge, counts O from ½O₂ and H from ½H₂ at rest, and has Kumagai and Oba's correction for a charge's images. A level (q/q′) is the Fermi level at which those charges tie. Levels are counted from the same method's conduction edge in the perfect cell, with its atoms at rest, so a negative one is in the gap and a positive one in the band. A site that has no such form, as one that traps nothing, has no value. A random sample of defects was repeated, across some tens of amorphous oxides of In or Sn with various other cations. From each method's conduction edge, 136 levels lay on average 0.53 eV higher in r²SCAN than in the RPA with G₀W₀'s edge, and 0.38 higher in HSE06 (20 and 14% of G₀W₀'s gap). DD-PBE0's and HISS's differed from the RPA's by 2 and 4% of it (root mean squares), though their gaps are 19 and 23% wider. None of those was a one-electron level, or that of a hydroxyl's own search. Shallow forms may ionise in a larger cell. Nothing that this method gives for defects in this film has been checked against measurements. Against six measured amorphous oxides with Sn or Mg, HSE06's gaps were on average 31% too narrow, and HISS's and DD-PBE0's 12 and 15% off (root mean squares). What follows is of the same method in oxides of In, Ga and Zn alone. We found no measured thermodynamic level or formation energy of this defect in an amorphous film, so those and their trends with composition are unchecked. r²SCAN and HSE06 make H a shallow donor in crystalline ZnO, In₂O₃ and β-Ga₂O₃, as H or muonium is observed to be, while DD-PBE0 and HISS put its (+1/−1) level 0.3 eV under β-Ga₂O₃'s conduction edge. In dense amorphous InGaZnO₄ each method makes the lowest H⁺ stabler than the lowest H⁻ up to the conduction edge, in all eight cells, and in HSE06 no neutral atom was stable at any of 58 sites, as measured carriers and muons imply. A hydroxyl beside two trapped electrons, which was searched after that check, is stabler than the cell's lowest H⁺ at the edge in one of them in DD-PBE0 and HISS, and in none in r²SCAN or HSE06. With no bar set, H⁻'s filled level there (at the 50 or so sites where it stood out from the valence band) was on average 27% shallower in HSE06 than a measured state that grows with H but may be OH's, and 3 to 6% deeper in HISS and DD-PBE0. Five of hydrogen's harmonic wavenumbers in crystalline ZnO and In₂O₃ were 5.3% from measured ones in r²SCAN (root mean square, with the stretches' anharmonicity taken out), which just misses our bar of 5%. HSE06's gap of amorphous InGaZnO₄ is 21% under measured ones, and DD-PBE0's and HISS's are 8 to 9% over."], "members": [{"member": "cell 1, site 136", "r²SCAN": -0.39, "HSE06": -0.48, "DD-PBE0": -0.47, "HISS": -0.44, "HSE06, relaxed": -0.48}, {"member": "cell 1, site 87", "note": "Its trapped form is shallow in r²SCAN.", "r²SCAN": -0.49, "HSE06": -0.79, "DD-PBE0": -0.8, "HISS": -0.85, "HSE06, relaxed": -0.8}, {"member": "cell 1, site 92", "note": "Its trapped form is shallow in r²SCAN.", "r²SCAN": -0.03, "HSE06": -0.04, "DD-PBE0": 0.0, "HISS": 0.12, "HSE06, relaxed": -0.15}, {"member": "cell 2, site 100", "r²SCAN": -0.39, "HSE06": -0.46, "DD-PBE0": -0.42, "HISS": -0.2, "HSE06, relaxed": -0.45}, {"member": "cell 2, site 104", "r²SCAN": -0.37, "HSE06": -0.42, "DD-PBE0": -0.39, "HISS": -0.3, "HSE06, relaxed": -0.42}, {"member": "cell 2, site 122", "r²SCAN": -0.55, "HSE06": -0.72, "DD-PBE0": -0.73, "HISS": -0.69, "HSE06, relaxed": -0.73}, {"member": "cell 3, site 112", "note": "Its trapped form is shallow in r²SCAN.", "r²SCAN": 0.01, "HSE06": -0.19, "DD-PBE0": -0.18, "HISS": -0.13, "HSE06, relaxed": -0.19}, {"member": "cell 3, site 62", "r²SCAN": 0.27, "HSE06": 0.28, "DD-PBE0": 0.35, "HISS": 0.71, "HSE06, relaxed": 0.31}, {"member": "cell 3, site 84", "r²SCAN": -0.88, "HSE06": -0.99, "DD-PBE0": -0.97, "HISS": -0.92, "HSE06, relaxed": -0.99}, {"member": "cell 4, site 113", "r²SCAN": -0.19, "HSE06": -0.44, "DD-PBE0": -0.45, "HISS": -0.48, "HSE06, relaxed": -0.43}, {"member": "cell 4, site 118", "note": "Its trapped form is shallow in r²SCAN.", "r²SCAN": 0.12, "HSE06": 0.05, "DD-PBE0": 0.11, "HISS": 0.34, "HSE06, relaxed": 0.05}, {"member": "cell 4, site 87", "r²SCAN": -0.43, "HSE06": -0.57, "DD-PBE0": -0.56, "HISS": -0.47, "HSE06, relaxed": -0.57}, {"member": "cell 5, site 71", "note": "Its trapped form is shallow in r²SCAN.", "r²SCAN": -0.91, "HSE06": -1.07, "DD-PBE0": -1.05, "HISS": -1.01, "HSE06, relaxed": -1.07}, {"member": "cell 5, site 90", "note": "Its trapped form is shallow in r²SCAN.", "r²SCAN": -0.87, "HSE06": -0.9, "DD-PBE0": -0.84, "HISS": -0.64, "HSE06, relaxed": -0.9}, {"member": "cell 5, site 95", "note": "Its trapped form is shallow in r²SCAN.", "r²SCAN": -0.85, "HSE06": -0.82, "DD-PBE0": -0.74, "HISS": -0.53, "HSE06, relaxed": -0.85}, {"member": "cell 6, site 122", "r²SCAN": -0.72, "HSE06": -0.91, "DD-PBE0": -0.92, "HISS": -0.93, "HSE06, relaxed": -0.92}, {"member": "cell 6, site 124", "r²SCAN": -0.08, "HSE06": -0.18, "DD-PBE0": -0.14, "HISS": -0.04, "HSE06, relaxed": -0.21}, {"member": "cell 6, site 79", "note": "Its trapped form is shallow in r²SCAN.", "r²SCAN": -1.28, "HSE06": -1.42, "DD-PBE0": -1.41, "HISS": -1.38, "HSE06, relaxed": -1.4}], "agreement": {"margin": 0.05, "all methods": {"on_each_member's_sign": {"agree": 14, "disagree": 1, "too_close_to_tell": 3}, "on_each_pair's_order": {"agree": 127, "disagree": 9, "too_close_to_tell": 17}}, "HSE06 against r²SCAN": {"on_each_member's_sign": {"agree": 15, "disagree": 0, "too_close_to_tell": 3}, "on_each_pair's_order": {"agree": 133, "disagree": 2, "too_close_to_tell": 18}, "mean_difference": -0.113, "mean_absolute_difference_as_percent_of_the_mean_size": 24.0, "mean_absolute_difference_in_changes_between_members_as_percent_of_their_mean_size": 21.4}, "DD-PBE0 against r²SCAN": {"on_each_member's_sign": {"agree": 16, "disagree": 0, "too_close_to_tell": 2}, "on_each_pair's_order": {"agree": 130, "disagree": 5, "too_close_to_tell": 18}, "mean_difference": -0.0878, "mean_absolute_difference_as_percent_of_the_mean_size": 23.6, "mean_absolute_difference_in_changes_between_members_as_percent_of_their_mean_size": 27.8}, "HISS against r²SCAN": {"on_each_member's_sign": {"agree": 15, "disagree": 0, "too_close_to_tell": 3}, "on_each_pair's_order": {"agree": 127, "disagree": 9, "too_close_to_tell": 17}, "mean_difference": 0.0106, "mean_absolute_difference_as_percent_of_the_mean_size": 35.4, "mean_absolute_difference_in_changes_between_members_as_percent_of_their_mean_size": 51.4}, "HSE06, relaxed against r²SCAN": {"on_each_member's_sign": {"agree": 15, "disagree": 0, "too_close_to_tell": 3}, "on_each_pair's_order": {"agree": 133, "disagree": 2, "too_close_to_tell": 18}, "mean_difference": -0.121, "mean_absolute_difference_as_percent_of_the_mean_size": 25.5, "mean_absolute_difference_in_changes_between_members_as_percent_of_their_mean_size": 20.7}}}, {"quantity": "the barrier of the lowest hop found at charge +1 (the proton moves to another O), in eV", "methods_and_checks": ["Plane-wave PAW DFT, in periodic amorphous cells of 52 to 72 metal atoms that a learned potential quenched and r²SCAN relaxed. r²SCAN found the structures, and the hybrids are single points there. DD-PBE0 has 1/ε∞ of exact exchange, and HISS is a double range-separated hybrid. \"HSE06, relaxed\" is no single point, but has each structure converged again in HSE06. At each charge DFT relaxed starting structures about the site, and for a full shell that stayed there a learned potential proposed more. The lowest form at the site was taken, which needn't be the lowest in the cell. Where hops were searched, it then settled, step by step, into any lower minimum that it reaches with its electrons kept, either over less than 0.2 eV or, if that minimum is no hop away, by a way no higher than its lowest hop. Values are for the settled form unless they say otherwise. H was searched throughout one sphere, of radius 3.5 Å about an O, so its forms lie at different places. At +1 it's a hydroxyl. At −1 it was searched as H⁻ on metal, and separately as a hydroxyl beside two electrons that metals trap within 4.2 Å of the H, and a level takes the lower of those in each method unless it says otherwise. That second search mostly began by drawing two metals together as the O between them made way, or by making room for a lone pair on any Sn, Sb or Ge. It had no learned potential, hops or settling, so how fast its form arises is unknown, and charge 0 wasn't started from it. A hop moves an O or H by over 1.5 Å to another site, or changes what an H is bonded to. It keeps any trapped electrons at every minimum and saddle on its way, and in r²SCAN has a barrier back of at least 0.15 eV. Its barrier is r²SCAN's highest saddle over the start, with no zero-point energy or correction for images. Where it has several, those within 0.1 eV of that one were tested too, and some lower ones, as where its prefactor is large. Its rate adds the waiting time over any of them that lengthens the wait by a quarter or more in some method. An untested one may still be the slowest. A rate is along that one way, and counts no time in any minimum but the start. A hop's end may fall further. A single hop may be undone, so these aren't the activation energies of diffusion. A hop is a site's lowest of its sort in r²SCAN, even where the defect would sooner ionise. A site has no value where none of that sort was converged, and may have none where its search suggests a lower one, so those that have one needn't be typical. Nor has it one in a method in which the hop is shallow, with a filled level at its start or a counted saddle over the conduction edge or within 0.3 eV of it. A random sample of defects was repeated, across some tens of amorphous oxides of In or Sn with various other cations. Against the RPA at the same structures, 227 barriers differed by 14% of their mean in r²SCAN, 8% in HSE06, 7% in DD-PBE0 and 18% in HISS (root mean squares). On average r²SCAN's were 7% lower, and HISS's 7% higher. The following tests are of the same methods in amorphous In–Ga–Zn oxides, and not in this film. Converged again in cells eight times as large, in r²SCAN at the lower cutoff, 61 barriers moved by 0.10 eV (root mean square; 12% of their mean), and most where the defect rearranges the film widely. Nine more had saddles whose filled level lay over r²SCAN's conduction edge or within 0.3 eV of it, and at least four of those ionised. Even with their electrons kept at the defect, the nine fell by 25% on average (17% in HSE06 at those structures), and two by over 75%. Nothing that this method gives for defects in this film has been checked against measurements. Against six measured amorphous oxides with Sn or Mg, HSE06's gaps were on average 31% too narrow, and HISS's and DD-PBE0's 12 and 15% off (root mean squares). What follows is of the same method in oxides of In, Ga and Zn alone. We found no measurement of single hops in a film, or of H⁻'s, so only H⁺'s long-range diffusion was tested. For H⁺ in crystalline In₂O₃, HSE06's diffusivity at 450 °C was 6 times the measured one, within our bar of 30 times, but its activation energy was 44% (0.21 eV) too high, which misses our bar of 25%. In amorphous InGaZnO₄, HSE06's diffusivity (a geometric mean of eight cells) was off from four measured ones by a factor of 12 (from the logarithms' root mean square), within the bar of 30, being about 12 times too low at 100 °C and 19 times too high at 400. Its activation energy was 54% (0.44 eV) over the slope through those four, which misses the bar of 25%, and the other methods' were 46 to 68% over. The search was widened after the first comparison, in which HSE06 had a factor of 14 and 61%. The four are from one study, by way of a later paper's figure, of films rich in H whose ratio we took to be 1:1:1, and don't lie on one line: deuterium's slope up to 200 °C is 0.89 eV, and H's from 300 °C is 1.29. In crystalline ZnO, where we set no bar as measured slopes disagree, HSE06's diffusivity at 300 °C was about 85 times two measured ones, which traps may lower. Models of films' anneals and transistors' drift that were built on like calculations have missed their tests against measurements."], "members": [{"member": "cell 1, site 136", "note": "Its own metals are In3.", "r²SCAN": 0.86, "HSE06": 0.88, "DD-PBE0": 0.9, "HISS": 0.96, "HSE06, relaxed": 0.88}, {"member": "cell 1, site 87", "note": "Its own metals are In3.", "r²SCAN": 0.31, "HSE06": 0.32, "DD-PBE0": 0.35, "HISS": 0.45, "HSE06, relaxed": 0.32}, {"member": "cell 1, site 92", "note": "Its own metals are In3.", "r²SCAN": 0.83, "HSE06": 0.8, "DD-PBE0": 0.83, "HISS": 0.95, "HSE06, relaxed": 0.81}, {"member": "cell 2, site 100", "note": "Its own metals are In2.", "r²SCAN": 0.67, "HSE06": 0.84, "DD-PBE0": 0.88, "HISS": 1.02, "HSE06, relaxed": 0.85}, {"member": "cell 2, site 104", "note": "Its own metals are InZn2.", "r²SCAN": 0.36, "HSE06": 0.32, "DD-PBE0": 0.31, "HISS": 0.26, "HSE06, relaxed": 0.33}, {"member": "cell 2, site 122", "note": "Its own metals are In2Zn.", "r²SCAN": 0.63, "HSE06": 0.58, "DD-PBE0": 0.59, "HISS": 0.6, "HSE06, relaxed": 0.58}, {"member": "cell 3, site 112", "note": "Its own metals are In2Zn.", "r²SCAN": 0.62, "HSE06": 0.66, "DD-PBE0": 0.7, "HISS": 0.79, "HSE06, relaxed": 0.65}, {"member": "cell 3, site 62", "note": "Its own metals are In3.", "r²SCAN": 0.59, "HSE06": 0.59, "DD-PBE0": 0.57, "HISS": 0.48, "HSE06, relaxed": 0.58}, {"member": "cell 3, site 84", "note": "Its own metals are In2Zn.", "r²SCAN": 0.49, "HSE06": 0.51, "DD-PBE0": 0.52, "HISS": 0.53, "HSE06, relaxed": 0.52}, {"member": "cell 4, site 113", "note": "Its own metals are In2Zn.", "r²SCAN": 0.46, "HSE06": 0.53, "DD-PBE0": 0.54, "HISS": 0.62, "HSE06, relaxed": 0.53}, {"member": "cell 4, site 118", "note": "Its own metals are In2Si.", "r²SCAN": 0.53, "HSE06": 0.51, "DD-PBE0": 0.52, "HISS": 0.55, "HSE06, relaxed": 0.51}, {"member": "cell 4, site 87", "note": "Its own metals are In2.", "r²SCAN": 1.05, "HSE06": 1.06, "DD-PBE0": 1.06, "HISS": 1.1, "HSE06, relaxed": 1.04}, {"member": "cell 5, site 71", "note": "Its own metals are In2Zn.", "r²SCAN": 0.81, "HSE06": 0.81, "DD-PBE0": 0.8, "HISS": 0.76, "HSE06, relaxed": 0.81}, {"member": "cell 5, site 90", "note": "Its own metals are InZn.", "r²SCAN": 0.89, "HSE06": 0.94, "DD-PBE0": 0.97, "HISS": 1.1, "HSE06, relaxed": 0.93}, {"member": "cell 5, site 95", "note": "Its own metals are InZn2.", "r²SCAN": 0.78, "HSE06": 0.8, "DD-PBE0": 0.84, "HISS": 0.98, "HSE06, relaxed": 0.79}, {"member": "cell 6, site 122", "note": "Its own metals are In2Zn.", "r²SCAN": 0.24, "HSE06": 0.28, "DD-PBE0": 0.27, "HISS": 0.26}, {"member": "cell 6, site 124", "note": "Its own metals are In3.", "r²SCAN": 0.63, "HSE06": 0.66, "DD-PBE0": 0.68, "HISS": 0.75, "HSE06, relaxed": 0.65}, {"member": "cell 6, site 79", "note": "Its own metals are In3.", "r²SCAN": 0.78, "HSE06": 0.84, "DD-PBE0": 0.86, "HISS": 0.95, "HSE06, relaxed": 0.84}], "agreement": {"margin": 0.05, "all methods": {"on_each_member's_sign": {"agree": 18, "disagree": 0}, "on_each_pair's_order": {"agree": 113, "disagree": 8, "too_close_to_tell": 32}}, "HSE06 against r²SCAN": {"on_each_member's_sign": {"agree": 18, "disagree": 0}, "on_each_pair's_order": {"agree": 122, "disagree": 0, "too_close_to_tell": 31}, "mean_difference": 0.0222, "mean_absolute_difference_as_percent_of_the_mean_size": 5.9, "mean_absolute_difference_in_changes_between_members_as_percent_of_their_mean_size": 20.9}, "DD-PBE0 against r²SCAN": {"on_each_member's_sign": {"agree": 18, "disagree": 0}, "on_each_pair's_order": {"agree": 120, "disagree": 1, "too_close_to_tell": 32}, "mean_difference": 0.0367, "mean_absolute_difference_as_percent_of_the_mean_size": 8.0, "mean_absolute_difference_in_changes_between_members_as_percent_of_their_mean_size": 25.7}, "HISS against r²SCAN": {"on_each_member's_sign": {"agree": 18, "disagree": 0}, "on_each_pair's_order": {"agree": 114, "disagree": 7, "too_close_to_tell": 32}, "mean_difference": 0.0878, "mean_absolute_difference_as_percent_of_the_mean_size": 18.7, "mean_absolute_difference_in_changes_between_members_as_percent_of_their_mean_size": 54.1}, "HSE06, relaxed against r²SCAN": {"on_each_member's_sign": {"agree": 17, "disagree": 0}, "on_each_pair's_order": {"agree": 106, "disagree": 1, "too_close_to_tell": 29}, "mean_difference": 0.0194, "mean_absolute_difference_as_percent_of_the_mean_size": 5.4, "mean_absolute_difference_in_changes_between_members_as_percent_of_their_mean_size": 23.1}}}, {"quantity": "the barrier of the lowest hop found at charge −1 (H moves among the metals), in eV", "methods_and_checks": ["Plane-wave PAW DFT, in periodic amorphous cells of 52 to 72 metal atoms that a learned potential quenched and r²SCAN relaxed. r²SCAN found the structures, and the hybrids are single points there. DD-PBE0 has 1/ε∞ of exact exchange, and HISS is a double range-separated hybrid. \"HSE06, relaxed\" is no single point, but has each structure converged again in HSE06. At each charge DFT relaxed starting structures about the site, and for a full shell that stayed there a learned potential proposed more. The lowest form at the site was taken, which needn't be the lowest in the cell. Where hops were searched, it then settled, step by step, into any lower minimum that it reaches with its electrons kept, either over less than 0.2 eV or, if that minimum is no hop away, by a way no higher than its lowest hop. Values are for the settled form unless they say otherwise. H was searched throughout one sphere, of radius 3.5 Å about an O, so its forms lie at different places. At +1 it's a hydroxyl. At −1 it was searched as H⁻ on metal, and separately as a hydroxyl beside two electrons that metals trap within 4.2 Å of the H, and a level takes the lower of those in each method unless it says otherwise. That second search mostly began by drawing two metals together as the O between them made way, or by making room for a lone pair on any Sn, Sb or Ge. It had no learned potential, hops or settling, so how fast its form arises is unknown, and charge 0 wasn't started from it. A hop moves an O or H by over 1.5 Å to another site, or changes what an H is bonded to. It keeps any trapped electrons at every minimum and saddle on its way, and in r²SCAN has a barrier back of at least 0.15 eV. Its barrier is r²SCAN's highest saddle over the start, with no zero-point energy or correction for images. Where it has several, those within 0.1 eV of that one were tested too, and some lower ones, as where its prefactor is large. Its rate adds the waiting time over any of them that lengthens the wait by a quarter or more in some method. An untested one may still be the slowest. A rate is along that one way, and counts no time in any minimum but the start. A hop's end may fall further. A single hop may be undone, so these aren't the activation energies of diffusion. A hop is a site's lowest of its sort in r²SCAN, even where the defect would sooner ionise. A site has no value where none of that sort was converged, and may have none where its search suggests a lower one, so those that have one needn't be typical. Nor has it one in a method in which the hop is shallow, with a filled level at its start or a counted saddle over the conduction edge or within 0.3 eV of it. A random sample of defects was repeated, across some tens of amorphous oxides of In or Sn with various other cations. Against the RPA at the same structures, 227 barriers differed by 14% of their mean in r²SCAN, 8% in HSE06, 7% in DD-PBE0 and 18% in HISS (root mean squares). On average r²SCAN's were 7% lower, and HISS's 7% higher. The following tests are of the same methods in amorphous In–Ga–Zn oxides, and not in this film. Converged again in cells eight times as large, in r²SCAN at the lower cutoff, 61 barriers moved by 0.10 eV (root mean square; 12% of their mean), and most where the defect rearranges the film widely. Nine more had saddles whose filled level lay over r²SCAN's conduction edge or within 0.3 eV of it, and at least four of those ionised. Even with their electrons kept at the defect, the nine fell by 25% on average (17% in HSE06 at those structures), and two by over 75%. Nothing that this method gives for defects in this film has been checked against measurements. Against six measured amorphous oxides with Sn or Mg, HSE06's gaps were on average 31% too narrow, and HISS's and DD-PBE0's 12 and 15% off (root mean squares). What follows is of the same method in oxides of In, Ga and Zn alone. We found no measurement of single hops in a film, or of H⁻'s, so only H⁺'s long-range diffusion was tested. For H⁺ in crystalline In₂O₃, HSE06's diffusivity at 450 °C was 6 times the measured one, within our bar of 30 times, but its activation energy was 44% (0.21 eV) too high, which misses our bar of 25%. In amorphous InGaZnO₄, HSE06's diffusivity (a geometric mean of eight cells) was off from four measured ones by a factor of 12 (from the logarithms' root mean square), within the bar of 30, being about 12 times too low at 100 °C and 19 times too high at 400. Its activation energy was 54% (0.44 eV) over the slope through those four, which misses the bar of 25%, and the other methods' were 46 to 68% over. The search was widened after the first comparison, in which HSE06 had a factor of 14 and 61%. The four are from one study, by way of a later paper's figure, of films rich in H whose ratio we took to be 1:1:1, and don't lie on one line: deuterium's slope up to 200 °C is 0.89 eV, and H's from 300 °C is 1.29. In crystalline ZnO, where we set no bar as measured slopes disagree, HSE06's diffusivity at 300 °C was about 85 times two measured ones, which traps may lower. Models of films' anneals and transistors' drift that were built on like calculations have missed their tests against measurements."], "members": [{"member": "cell 1, site 136", "note": "Its own metals are In3.", "r²SCAN": 0.33, "HSE06": 0.34, "DD-PBE0": 0.36, "HISS": 0.44, "HSE06, relaxed": 0.35}, {"member": "cell 1, site 87", "note": "Its own metals are InZn.", "r²SCAN": 0.48, "HSE06": 0.41, "DD-PBE0": 0.41, "HISS": 0.45, "HSE06, relaxed": 0.39}, {"member": "cell 1, site 92", "note": "Its own metals are In2.", "r²SCAN": 0.75, "HSE06": 0.79, "DD-PBE0": 0.8, "HISS": 0.87, "HSE06, relaxed": 0.8}, {"member": "cell 2, site 100", "note": "Its own metals are InZn.", "r²SCAN": 1.2, "HSE06": 1.17, "DD-PBE0": 1.2, "HISS": 1.36, "HSE06, relaxed": 1.17}, {"member": "cell 2, site 104", "note": "Its own metals are In2Zn.", "r²SCAN": 0.64, "HSE06": 0.59, "DD-PBE0": 0.57, "HISS": 0.5, "HSE06, relaxed": 0.59}, {"member": "cell 2, site 122", "note": "Its own metals are InZn.", "r²SCAN": 0.24, "HSE06": 0.16, "DD-PBE0": 0.15, "HISS": 0.16, "HSE06, relaxed": 0.15}, {"member": "cell 3, site 112", "note": "Its own metals are InZn.", "r²SCAN": 1.8, "HSE06": 1.73, "DD-PBE0": 1.76, "HISS": 1.86, "HSE06, relaxed": 1.74}, {"member": "cell 3, site 62", "note": "Its own metals are In2.", "r²SCAN": 1.89, "HSE06": 1.97, "DD-PBE0": 2.02, "HISS": 2.25, "HSE06, relaxed": 2.01}, {"member": "cell 3, site 84", "note": "Its own metals are Zn3. In r²SCAN it would probably ionise first.", "r²SCAN": 1.08, "HSE06": 1.01, "DD-PBE0": 1.0, "HISS": 0.92, "HSE06, relaxed": 1.01}, {"member": "cell 4, site 113", "note": "Its own metals are Zn2.", "r²SCAN": 0.79, "HSE06": 0.77, "DD-PBE0": 0.76, "HISS": 0.73, "HSE06, relaxed": 0.79}, {"member": "cell 4, site 118", "note": "Its own metals are InZn.", "r²SCAN": 0.57, "HSE06": 0.64, "DD-PBE0": 0.66, "HISS": 0.79, "HSE06, relaxed": 0.63}, {"member": "cell 4, site 87", "note": "Its own metals are InZn.", "r²SCAN": 1.08, "HSE06": 1.09, "DD-PBE0": 1.13, "HISS": 1.31, "HSE06, relaxed": 1.09}, {"member": "cell 5, site 71", "note": "Its own metals are Zn2.", "r²SCAN": 0.74, "HSE06": 0.63, "DD-PBE0": 0.62, "HISS": 0.59, "HSE06, relaxed": 0.64}, {"member": "cell 5, site 90", "note": "Its own metals are In2.", "r²SCAN": 0.8, "HSE06": 0.68, "DD-PBE0": 0.66, "HISS": 0.63, "HSE06, relaxed": 0.67}, {"member": "cell 5, site 95", "note": "Its own metals are InZn.", "r²SCAN": 0.65, "HSE06": 0.75, "DD-PBE0": 0.77, "HISS": 0.79, "HSE06, relaxed": 0.73}, {"member": "cell 6, site 122", "note": "Its own metals are In2Zn.", "r²SCAN": 1.27, "HSE06": 1.22, "DD-PBE0": 1.23, "HISS": 1.3}, {"member": "cell 6, site 124", "note": "Its own metals are In2.", "r²SCAN": 0.84, "HSE06": 0.84, "DD-PBE0": 0.86, "HISS": 0.91, "HSE06, relaxed": 0.83}, {"member": "cell 6, site 79", "note": "Its own metals are InZn.", "r²SCAN": 0.9, "HSE06": 0.9, "DD-PBE0": 0.92, "HISS": 1.01, "HSE06, relaxed": 0.92}], "agreement": {"margin": 0.05, "all methods": {"on_each_member's_sign": {"agree": 18, "disagree": 0}, "on_each_pair's_order": {"agree": 124, "disagree": 9, "too_close_to_tell": 20}}, "HSE06 against r²SCAN": {"on_each_member's_sign": {"agree": 18, "disagree": 0}, "on_each_pair's_order": {"agree": 133, "disagree": 2, "too_close_to_tell": 18}, "mean_difference": -0.02, "mean_absolute_difference_as_percent_of_the_mean_size": 6.1, "mean_absolute_difference_in_changes_between_members_as_percent_of_their_mean_size": 15.2}, "DD-PBE0 against r²SCAN": {"on_each_member's_sign": {"agree": 18, "disagree": 0}, "on_each_pair's_order": {"agree": 133, "disagree": 3, "too_close_to_tell": 17}, "mean_difference": -0.00944, "mean_absolute_difference_as_percent_of_the_mean_size": 7.4, "mean_absolute_difference_in_changes_between_members_as_percent_of_their_mean_size": 18.9}, "HISS against r²SCAN": {"on_each_member's_sign": {"agree": 18, "disagree": 0}, "on_each_pair's_order": {"agree": 126, "disagree": 9, "too_close_to_tell": 18}, "mean_difference": 0.0456, "mean_absolute_difference_as_percent_of_the_mean_size": 15.0, "mean_absolute_difference_in_changes_between_members_as_percent_of_their_mean_size": 36.0}, "HSE06, relaxed against r²SCAN": {"on_each_member's_sign": {"agree": 17, "disagree": 0}, "on_each_pair's_order": {"agree": 118, "disagree": 2, "too_close_to_tell": 16}, "mean_difference": -0.0159, "mean_absolute_difference_as_percent_of_the_mean_size": 6.7, "mean_absolute_difference_in_changes_between_members_as_percent_of_their_mean_size": 16.9}}}, {"quantity": "the barrier of the lowest hop found at charge −1 (from H on metal to a hydroxyl), in eV", "methods_and_checks": ["Plane-wave PAW DFT, in periodic amorphous cells of 52 to 72 metal atoms that a learned potential quenched and r²SCAN relaxed. r²SCAN found the structures, and the hybrids are single points there. DD-PBE0 has 1/ε∞ of exact exchange, and HISS is a double range-separated hybrid. \"HSE06, relaxed\" is no single point, but has each structure converged again in HSE06. At each charge DFT relaxed starting structures about the site, and for a full shell that stayed there a learned potential proposed more. The lowest form at the site was taken, which needn't be the lowest in the cell. Where hops were searched, it then settled, step by step, into any lower minimum that it reaches with its electrons kept, either over less than 0.2 eV or, if that minimum is no hop away, by a way no higher than its lowest hop. Values are for the settled form unless they say otherwise. H was searched throughout one sphere, of radius 3.5 Å about an O, so its forms lie at different places. At +1 it's a hydroxyl. At −1 it was searched as H⁻ on metal, and separately as a hydroxyl beside two electrons that metals trap within 4.2 Å of the H, and a level takes the lower of those in each method unless it says otherwise. That second search mostly began by drawing two metals together as the O between them made way, or by making room for a lone pair on any Sn, Sb or Ge. It had no learned potential, hops or settling, so how fast its form arises is unknown, and charge 0 wasn't started from it. A hop moves an O or H by over 1.5 Å to another site, or changes what an H is bonded to. It keeps any trapped electrons at every minimum and saddle on its way, and in r²SCAN has a barrier back of at least 0.15 eV. Its barrier is r²SCAN's highest saddle over the start, with no zero-point energy or correction for images. Where it has several, those within 0.1 eV of that one were tested too, and some lower ones, as where its prefactor is large. Its rate adds the waiting time over any of them that lengthens the wait by a quarter or more in some method. An untested one may still be the slowest. A rate is along that one way, and counts no time in any minimum but the start. A hop's end may fall further. A single hop may be undone, so these aren't the activation energies of diffusion. A hop is a site's lowest of its sort in r²SCAN, even where the defect would sooner ionise. A site has no value where none of that sort was converged, and may have none where its search suggests a lower one, so those that have one needn't be typical. Nor has it one in a method in which the hop is shallow, with a filled level at its start or a counted saddle over the conduction edge or within 0.3 eV of it. A random sample of defects was repeated, across some tens of amorphous oxides of In or Sn with various other cations. Against the RPA at the same structures, 227 barriers differed by 14% of their mean in r²SCAN, 8% in HSE06, 7% in DD-PBE0 and 18% in HISS (root mean squares). On average r²SCAN's were 7% lower, and HISS's 7% higher. The following tests are of the same methods in amorphous In–Ga–Zn oxides, and not in this film. Converged again in cells eight times as large, in r²SCAN at the lower cutoff, 61 barriers moved by 0.10 eV (root mean square; 12% of their mean), and most where the defect rearranges the film widely. Nine more had saddles whose filled level lay over r²SCAN's conduction edge or within 0.3 eV of it, and at least four of those ionised. Even with their electrons kept at the defect, the nine fell by 25% on average (17% in HSE06 at those structures), and two by over 75%. Nothing that this method gives for defects in this film has been checked against measurements. Against six measured amorphous oxides with Sn or Mg, HSE06's gaps were on average 31% too narrow, and HISS's and DD-PBE0's 12 and 15% off (root mean squares). What follows is of the same method in oxides of In, Ga and Zn alone. We found no measurement of single hops in a film, or of H⁻'s, so only H⁺'s long-range diffusion was tested. For H⁺ in crystalline In₂O₃, HSE06's diffusivity at 450 °C was 6 times the measured one, within our bar of 30 times, but its activation energy was 44% (0.21 eV) too high, which misses our bar of 25%. In amorphous InGaZnO₄, HSE06's diffusivity (a geometric mean of eight cells) was off from four measured ones by a factor of 12 (from the logarithms' root mean square), within the bar of 30, being about 12 times too low at 100 °C and 19 times too high at 400. Its activation energy was 54% (0.44 eV) over the slope through those four, which misses the bar of 25%, and the other methods' were 46 to 68% over. The search was widened after the first comparison, in which HSE06 had a factor of 14 and 61%. The four are from one study, by way of a later paper's figure, of films rich in H whose ratio we took to be 1:1:1, and don't lie on one line: deuterium's slope up to 200 °C is 0.89 eV, and H's from 300 °C is 1.29. In crystalline ZnO, where we set no bar as measured slopes disagree, HSE06's diffusivity at 300 °C was about 85 times two measured ones, which traps may lower. Models of films' anneals and transistors' drift that were built on like calculations have missed their tests against measurements."], "members": [{"member": "cell 1, site 136", "note": "Its own metals are In3.", "HSE06": 0.54, "DD-PBE0": 0.58, "HISS": 0.69, "HSE06, relaxed": 0.55}, {"member": "cell 1, site 92", "note": "Its own metals are In2.", "r²SCAN": 1.15, "HSE06": 1.19, "DD-PBE0": 1.23, "HISS": 1.38, "HSE06, relaxed": 1.21}, {"member": "cell 2, site 100", "note": "Its own metals are InZn.", "r²SCAN": 1.4, "HSE06": 1.39, "DD-PBE0": 1.44, "HISS": 1.64, "HSE06, relaxed": 1.39}, {"member": "cell 2, site 122", "note": "Its own metals are InZn.", "r²SCAN": 0.86, "HSE06": 0.82, "DD-PBE0": 0.84, "HISS": 0.97, "HSE06, relaxed": 0.78}, {"member": "cell 3, site 112", "note": "Its own metals are InZn.", "HSE06": 0.78, "DD-PBE0": 0.82, "HISS": 0.96, "HSE06, relaxed": 0.77}, {"member": "cell 3, site 84", "note": "Its own metals are Zn3. In r²SCAN it would probably ionise first.", "r²SCAN": 1.0, "HSE06": 0.97, "DD-PBE0": 0.99, "HISS": 1.07, "HSE06, relaxed": 0.97}, {"member": "cell 4, site 118", "note": "Its own metals are InZn.", "HSE06": 1.81, "DD-PBE0": 1.91, "HISS": 2.29, "HSE06, relaxed": 1.79}, {"member": "cell 4, site 87", "note": "Its own metals are InZn.", "r²SCAN": 0.8, "HSE06": 0.87, "DD-PBE0": 0.92, "HISS": 1.13, "HSE06, relaxed": 0.87}, {"member": "cell 5, site 90", "note": "Its own metals are In2.", "r²SCAN": 0.81, "HSE06": 0.82, "DD-PBE0": 0.84, "HISS": 0.97, "HSE06, relaxed": 0.82}, {"member": "cell 5, site 95", "note": "Its own metals are InZn.", "r²SCAN": 1.33, "HSE06": 1.47, "DD-PBE0": 1.55, "HISS": 1.81, "HSE06, relaxed": 1.46}, {"member": "cell 6, site 122", "note": "Its own metals are In2Zn.", "r²SCAN": 0.93, "HSE06": 0.92, "DD-PBE0": 0.95, "HISS": 1.06, "HSE06, relaxed": 0.91}, {"member": "cell 6, site 124", "note": "Its own metals are In2.", "r²SCAN": 0.83, "HSE06": 0.87, "DD-PBE0": 0.9, "HISS": 1.02, "HSE06, relaxed": 0.87}], "agreement": {"margin": 0.05, "all methods": {"on_each_member's_sign": {"agree": 12, "disagree": 0}, "on_each_pair's_order": {"agree": 52, "disagree": 4, "too_close_to_tell": 10}}, "DD-PBE0 against HSE06": {"on_each_member's_sign": {"agree": 12, "disagree": 0}, "on_each_pair's_order": {"agree": 55, "disagree": 0, "too_close_to_tell": 11}, "mean_difference": 0.0433, "mean_absolute_difference_as_percent_of_the_mean_size": 4.2, "mean_absolute_difference_in_changes_between_members_as_percent_of_their_mean_size": 6.7}, "HISS against HSE06": {"on_each_member's_sign": {"agree": 12, "disagree": 0}, "on_each_pair's_order": {"agree": 53, "disagree": 1, "too_close_to_tell": 12}, "mean_difference": 0.212, "mean_absolute_difference_as_percent_of_the_mean_size": 20.4, "mean_absolute_difference_in_changes_between_members_as_percent_of_their_mean_size": 28.1}, "HSE06, relaxed against HSE06": {"on_each_member's_sign": {"agree": 12, "disagree": 0}, "on_each_pair's_order": {"agree": 55, "disagree": 0, "too_close_to_tell": 11}, "mean_difference": -0.005, "mean_absolute_difference_as_percent_of_the_mean_size": 1.0, "mean_absolute_difference_in_changes_between_members_as_percent_of_their_mean_size": 4.1}, "r²SCAN against HSE06": {"on_each_member's_sign": {"agree": 9, "disagree": 0}, "on_each_pair's_order": {"agree": 26, "disagree": 1, "too_close_to_tell": 9}, "mean_difference": -0.0233, "mean_absolute_difference_as_percent_of_the_mean_size": 4.2, "mean_absolute_difference_in_changes_between_members_as_percent_of_their_mean_size": 23.2}}}]}